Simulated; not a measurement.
{"formula": "MgAg2In", "space_group": "Fm-3m", "property": "vacancy", "of": {"defect": "Mg vacancy", "charge": 0}, "method": {"name": "r²SCAN supercell, relaxed in a fixed cell", "program": "dft", "known_error": "In 25 pure metals the vacancy's energy was 0.3 eV from the measured one on average and up to 1.1 eV off; no alloy or metallic compound was checked, and of magnetic compounds only two oxides, whose O vacancies were 0.3 and 0.9 eV too high."}, "notes": ["It is in a supercell of 48 atoms that repeats every 9.5 Å.", "In the compound the chemical potential of Mg is at most its element's, and wherever it is lower, the vacancy costs less by as much."], "caution": "Some of these results are doubtful; see the notes after them.", "values": {"formation_energy_with_its_atom_put_in_its_element_eV": 0.75, "the_same_with_no_atom_moved_eV": 0.94, "element_as": "hcp Mg (space group P6_3/mmc)", "change_of_net_moment_muB": 0.0}, "structure": {"cell": {"a": 6.69}, "sites": [["Mg", "4a", 0, 0, 0], ["Ag", "8c", 0.25, 0.25, 0.25], ["In", "4b", 0.5, 0.5, 0.5]], "relaxed_in": "r²SCAN", "starting_structure": "a calculated one from the Materials Project"}, "ground_state": {"method": "r²SCAN", "program": "dft", "energy_above_hull_meV_per_atom": 0, "magnetic_order": "none"}, "notes_on_the_results": {"notes": ["The energy with no atom moved is rough, since it adds the gain by relaxing as found on the relaxation's coarser k-points.", "Relaxing moves the nearest atoms: 8 Ag by 0.23 Å inwards on average; 6 In by 0.07 Å outwards.", "The final run's finer k-points lowered the vacancy's energy by 0.17 eV, which is included. One Ag lies 7.3 Å away, about as far as the supercell reaches, yet its bond to one Ag, which is 7.3 Å from the defect, goes from 3.35 to 3.57 Å. So the distortion may be that of the defect and its copies together, and a lone one's may differ. A learned potential (PET-OMat) gave DFT its first guess, and found no other low minimum by pushing the atoms around this vacancy."]}, "run_times": {"this_property": ["The learned potential PET-OMat, relaxations of a supercell with a vacancy (47 atoms, 1 defect position): 26 s on 16 vCPUs (Intel Xeon).", "r²SCAN relaxation in a fixed cell, 2 runs (18 k-points): 23 s (48 atoms, 4 steps) and 24 s (47 atoms, 5 steps) on 16 vCPUs (AMD EPYC).", "r²SCAN single point, 4 runs (47 atoms): from 15 s (18 k-points) to 93 s (144 k-points) on 16 vCPUs (AMD EPYC), summing to 2.8 min.", "r²SCAN single point, 2 runs (4 atoms): 5 s (6×6×6 k-mesh) and 7 s (12×12×12 k-mesh) on 4 vCPUs (AMD EPYC).", "Together these used 65 vCPU-minutes.", "Its runs, timed or not, include those on the perfect crystal, but not any shared ones behind its element's energy."]}}